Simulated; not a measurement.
{"formula": "Y2RuPd", "space_group": "P4/mmm", "property": "orbital make-up of the electronic states", "method": {"name": "r²SCAN, with Löwdin's projections of the states", "program": "our DFT code", "known_error": "In our tests on 61 crystals, our DFT code and VASP agreed within 0.05 eV on a centre and 1 point on a share nine times in ten, but another choice of orbitals often changes a share by 10 to 60% of itself, and typically moves a centre by 0.1 eV, or by 0.3 for an early metal's d and 0.7 for a metal's p."}, "notes": ["Our DFT code projects the states on free atoms' orbitals, made orthogonal by Löwdin's method, and our own script averages over energy, so counts and shares are approximate.", "A shell's centre is the mean energy of the middle 80% of its filled states, over all its element's atoms, and its marks are the means around their 10% and 90% points. Its count includes its share of the bonds, so a formally empty shell has one too.", "Energies are from the Fermi level, and states are counted down to −12 eV, or −17 for Y 4d. A shell may have gaps between its marks, so its centre is a mean and needn't be a level. Weight in a distant band can pull a mark far out, and the centre too.", "Densities of states are of both spins, and are converged to about 5%, except beside narrow peaks and in dips. Those at the Fermi level are averaged over about 0.1 eV, so beside a steep edge they take in its tail.", "The rest of the states lies in shells that aren't named, such as most elements' outer s, or in no orbital, as between the atoms. Most metals' empty p shells aren't projected on, so their neighbours' counts and shares take in part of that weight.", "The d shell of Y is wide enough to take in part of the neighbours' states, so its weight in the filled states and at the Fermi level can be too high."], "caution": "The crystal's structure or ground state is in some doubt; see the notes after the results.", "values": {"filled_shells": {"Y 4d": {"electrons_per_atom": 2.0, "centre_eV": -2.24, "lower_mark_eV": -3.9, "upper_mark_eV": -0.6}, "Ru 4d": {"electrons_per_atom": 7.5, "centre_eV": -1.8, "lower_mark_eV": -3.0, "upper_mark_eV": -1.0}, "Pd 4d": {"electrons_per_atom": 9.3, "centre_eV": -3.36, "lower_mark_eV": -4.0, "upper_mark_eV": -2.2}}, "states_at_the_fermi_level_per_eV_per_atom": 0.34, "mean_states_per_eV_per_atom_in_ranges_from_the_fermi_level": {"−1.5 to 0 eV": 0.8, "−0.3 to 0 eV": 0.28, "0 to 0.3 eV": 0.36, "0 to 1.5 eV": 0.61}, "shares_at_the_fermi_level_percent": {"Y 4d": 39, "Ru 4d": 25, "Pd 4d": 11, "the rest": 25}, "states_at_the_fermi_level_per_eV_per_atom_of_its_element": {"Y 4d": 0.27, "Ru 4d": 0.34, "Pd 4d": 0.15}}, "structure": {"cell": {"a": 3.442, "c": 6.897}, "sites": [["Y", "2g", 0, 0, 0.2394], ["Ru", "1c", 0.5, 0.5, 0], ["Pd", "1d", 0.5, 0.5, 0.5]], "relaxed_in": "r²SCAN", "starting_structure": "a calculated one from the Open Quantum Materials Database"}, "ground_state": {"method": "r²SCAN", "program": "our DFT code", "energy_above_hull_meV_per_atom": 0, "magnetic_order": "none"}, "notes_on_the_results": {"notes": ["Within 1.5 eV of the Fermi level the density of states, per eV and atom and averaged over about 0.1 eV, is highest (1.76) at the lower end of that range. Within 1.5 eV of the Fermi level it is lowest (0.26) at −0.10 eV.", "The remaining notes are on the crystal's structure and ground state.", "Learned potentials relaxed some other structures of this formula and put them higher, and DFT didn't calculate them, so one may still be lower."]}, "run_times": {"this_property": ["Our DFT code, r²SCAN single point with density of states (4 atoms, 500 k-points, 3,610-point k-mesh for the density of states): 18 s on 4 vCPUs (AMD EPYC)."]}}